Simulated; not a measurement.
{"pair": "K–Ba", "atomic_numbers": [19, 56], "series": ["Short-range repulsion between K and another atom", "Short-range repulsion between Ba and another atom"], "about": "The energy of two neutral atoms as they're pushed together, over that of the separate atoms in the same method. It sets how an ion scatters and slows in plasma etching, sputtering and implantation. Each value is that of the lowest electronic state found with the nuclei at rest. A real collision can be too fast to stay in that state, and can eject electrons, and in a solid the neighbours change the last few eV.", "method": "All-electron calculations in PySCF, spin-unrestricted, with scalar relativity (spin-free X2C), Gaussian nuclei, density fitting and no spin–orbit coupling. The basis is Dyall's uncontracted all-electron triple-zeta one, to which we added even-tempered diffuse functions, and d and f functions in its gaps. It has no counterpoise correction. Of the functionals, r²SCAN is the main one, and only ωB97M-V has a term for dispersion.", "search": "At each distance r²SCAN searched the spins and the numbers of filled σ, π, δ and φ orbitals, in the like double-zeta basis, with real orbitals and the symmetry C2v. It moved one electron at a time, tried the neighbouring distances' configurations and orbitals, and tried opposite spins on the two atoms. The other methods ranked up to twelve of its configurations within 2 eV of its lowest, in that basis. Its own lowest few and each of theirs were then run in the triple-zeta basis, where each method gives its lowest. They all start from r²SCAN's orbitals, so they can miss a state that it puts higher or lacks, as where Hartree–Fock would part the two spins further, or slide into another of the same symmetry. No solution's stability was tested, so one may be a saddle point, and too high. For each free atom, up to eight within 2 eV were run in every method. A d-block atom was also run from every high-spin filling of its s and d orbitals, and of their hybrids. Under about 100 eV, Hartree–Fock then made a like search of its own for the pair, and gives the lower of its two results. MP2 and CCSD(T) weren't run on that search's states.", "correlated_methods": "CCSD(T) is unrestricted MP2 in the triple-zeta basis, plus the difference between CCSD(T) and MP2 in the double-zeta one, without its highest empty orbitals. For the pair it's the lowest over the configurations that are lowest in r²SCAN, ωB97M-V or MP2. A run with an amplitude over 0.6 has broken down, and isn't counted, for the pair or for an atom. CCSD(T) also needs the same Hartree–Fock determinant in both bases. So under 100 eV it isn't given where a jump in the difference between their MP2 correlation energies suggests otherwise, as at about 0.2% of points. MP2 and CCSD(T) correlate the outer 29 of the 75 electrons, and are given only at distances where a gap still lies between those and the rest. In MP2 tests of four heavy pairs that freeze shallow shells, that raised the repulsion by up to 4% at 20 to 110 eV, and by up to 16% at a few eV.", "formulas": "ZBL, Kr–C and Molière aren't calculations of this pair. They're the general screened Coulomb formulas that simulators of sputtering and implantation use, with the last two on Firsov's screening length, as in SDTrimSP's manual (Mutzke et al., report IPP 2019-02).", "numerical_checks": "A sample of 89 pairs was searched again, about twice as widely. Atoms with open d shells are the hardest to search, and there is one such atom in 39 of those pairs, and two in 14. Of the sample's 1845 distances, the second search was over 0.05 eV lower at 5 (at worst by 0.08 eV, for Mg–La at 2.2 Å, or 4% of its energy of 2.11 eV), and the first at 4 (at worst by 0.12 eV, for Br–Zr at 2 Å, or 7.1% of its energy of -1.67 eV). At 24 test geometries of 12 pairs, a much finer grid, exact integrals on the same density, and dropping fewer nearly dependent functions each moved r²SCAN's repulsion by at most 0.004 eV, and at most 0.7%.", "lab_check": "This sort of pair hasn't been checked against measurements, which we have only for pairs of noble gases. Pairs of noble gases missed our check against 26 curves of 14 pairs, which were fitted to the scattering of fast beams between 1954 and 1974, and mostly come from one review (Leonas, Sov. Phys. Usp. 15, 266 (1973)). At the middles of those curves, from 0.4 to 78 eV, r²SCAN's closest approach is off by a mean 5.4% (the mark was 5%, the signed mean is +3.7% and the worst 13%), CCSD(T)'s by 5.4% and the ZBL formula's by 9.7%. In its changes between pairs, of a mean 0.61 Å, r²SCAN is off by 21% (the mark was a third), with the right sign in 219 of the 222 over 0.1 Å.", "free_atoms_in_r²SCAN": {"K": {"spin": 1, "highest_filled_level_eV": -2.59}, "Ba": {"spin": 0, "highest_filled_level_eV": -3.21}}, "energies_eV": [{"distance_Å": 0.25, "r²SCAN": 10777.5, "LDA": 10752.3, "PBE0": 10773.6, "ωB97M-V": 10779.6, "Hartree–Fock": 10799.1, "ZBL": 10871.6, "Kr–C": 10484.2, "Molière": 10547.5}, {"distance_Å": 0.3, "r²SCAN": 6979.0, "LDA": 6959.9, "PBE0": 6976.5, "ωB97M-V": 6981.4, "Hartree–Fock": 6995.7, "ZBL": 7028.7, "Kr–C": 6805.4, "Molière": 7107.1}, {"distance_Å": 0.35, "r²SCAN": 4710.6, "LDA": 4694.8, "PBE0": 4709.6, "ωB97M-V": 4713.6, "Hartree–Fock": 4727.9, "ZBL": 4744.8, "Kr–C": 4601.6, "Molière": 5010.4}, {"distance_Å": 0.4, "r²SCAN": 3318.0, "LDA": 3303.3, "PBE0": 3317.2, "ωB97M-V": 3320.6, "Hartree–Fock": 3335.4, "MP2": 3329.0, "CCSD(T)": 3329.5, "ZBL": 3312.9, "Kr–C": 3210.4, "Molière": 3645.8}, {"distance_Å": 0.45, "r²SCAN": 2422.2, "LDA": 2409.1, "PBE0": 2421.4, "ωB97M-V": 2424.5, "Hartree–Fock": 2438.0, "MP2": 2431.7, "CCSD(T)": 2432.5, "ZBL": 2376.6, "Kr–C": 2296.9, "Molière": 2713.7}, {"distance_Å": 0.5, "r²SCAN": 1808.1, "LDA": 1796.5, "PBE0": 1807.8, "ωB97M-V": 1810.5, "Hartree–Fock": 1823.8, "MP2": 1817.8, "CCSD(T)": 1818.5, "ZBL": 1743.1, "Kr–C": 1678.0, "Molière": 2054.0}, {"distance_Å": 0.6, "r²SCAN": 1029.6, "LDA": 1020.6, "PBE0": 1029.7, "ωB97M-V": 1032.0, "Hartree–Fock": 1043.4, "MP2": 1037.4, "CCSD(T)": 1038.2, "ZBL": 987.7, "Kr–C": 941.8, "Molière": 1219.1}, {"distance_Å": 0.7, "r²SCAN": 623.4, "LDA": 616.8, "PBE0": 624.0, "ωB97M-V": 625.9, "Hartree–Fock": 636.7, "MP2": 630.1, "CCSD(T)": 631.0, "ZBL": 589.7, "Kr–C": 557.0, "Molière": 747.3}, {"distance_Å": 0.8, "r²SCAN": 403.8, "LDA": 398.2, "PBE0": 404.7, "ωB97M-V": 406.3, "Hartree–Fock": 417.2, "MP2": 409.5, "CCSD(T)": 410.7, "ZBL": 366.0, "Kr–C": 342.4, "Molière": 468.4}, {"distance_Å": 0.9, "r²SCAN": 274.5, "LDA": 269.7, "PBE0": 275.4, "ωB97M-V": 276.8, "Hartree–Fock": 287.2, "MP2": 279.2, "CCSD(T)": 280.5, "ZBL": 234.1, "Kr–C": 216.8, "Molière": 298.4}, {"distance_Å": 1.0, "r²SCAN": 190.7, "LDA": 186.9, "PBE0": 191.7, "ωB97M-V": 193.1, "Hartree–Fock": 201.4, "MP2": 195.1, "CCSD(T)": 196.1, "ZBL": 153.5, "Kr–C": 140.3, "Molière": 192.6}, {"distance_Å": 1.1, "r²SCAN": 132.1, "LDA": 129.2, "PBE0": 133.1, "ωB97M-V": 134.4, "Hartree–Fock": 141.0, "MP2": 136.0, "CCSD(T)": 136.6, "ZBL": 102.8, "Kr–C": 92.36, "Molière": 125.5}, {"distance_Å": 1.2, "r²SCAN": 92.59, "LDA": 89.72, "PBE0": 93.18, "ωB97M-V": 94.22, "Hartree–Fock": 100.4, "MP2": 95.49, "CCSD(T)": 96.02, "ZBL": 70.17, "Kr–C": 61.59, "Molière": 82.49}, {"distance_Å": 1.3, "r²SCAN": 66.23, "LDA": 63.88, "PBE0": 66.77, "ωB97M-V": 67.8, "Hartree–Fock": 73.13, "MP2": 68.83, "CCSD(T)": 69.24, "ZBL": 48.7, "Kr–C": 41.49, "Molière": 54.59}, {"distance_Å": 1.4, "r²SCAN": 48.07, "LDA": 45.98, "PBE0": 48.55, "ωB97M-V": 49.41, "Hartree–Fock": 54.0, "MP2": 49.89, "CCSD(T)": 50.4, "ZBL": 34.33, "Kr–C": 28.17, "Molière": 36.35}, {"distance_Å": 1.5, "r²SCAN": 34.85, "LDA": 33.02, "PBE0": 35.21, "ωB97M-V": 35.97, "Hartree–Fock": 40.18, "MP2": 36.91, "CCSD(T)": 37.01, "ZBL": 24.55, "Kr–C": 19.26, "Molière": 24.32}, {"distance_Å": 1.6, "r²SCAN": 25.53, "LDA": 23.98, "PBE0": 25.86, "ωB97M-V": 26.53, "Hartree–Fock": 30.19, "MP2": 27.05, "CCSD(T)": 27.33, "ZBL": 17.79, "Kr–C": 13.24, "Molière": 16.35}, {"distance_Å": 1.8, "r²SCAN": 14.02, "LDA": 12.87, "PBE0": 14.31, "ωB97M-V": 14.84, "Hartree–Fock": 17.5, "MP2": 15.18, "CCSD(T)": 15.29, "ZBL": 9.665, "Kr–C": 6.337, "Molière": 7.471}, {"distance_Å": 2.0, "r²SCAN": 7.765, "LDA": 6.925, "PBE0": 7.966, "ωB97M-V": 8.366, "Hartree–Fock": 10.4, "MP2": 8.708, "CCSD(T)": 8.774, "ZBL": 5.463, "Kr–C": 3.076, "Molière": 3.457}, {"distance_Å": 2.2, "r²SCAN": 4.302, "LDA": 3.78, "PBE0": 4.531, "ωB97M-V": 4.83, "Hartree–Fock": 6.3, "MP2": 5.314, "CCSD(T)": 5.17, "ZBL": 3.187, "Kr–C": 1.509, "Molière": 1.616}, {"distance_Å": 2.4, "r²SCAN": 2.446, "LDA": 2.145, "PBE0": 2.695, "ωB97M-V": 2.944, "Hartree–Fock": 3.969, "MP2": 3.493, "CCSD(T)": 3.23, "ZBL": 1.905, "Kr–C": 0.746, "Molière": 0.761}, {"distance_Å": 2.6, "r²SCAN": 1.436, "LDA": 1.281, "PBE0": 1.692, "ωB97M-V": 1.927, "Hartree–Fock": 2.629, "MP2": 2.452, "CCSD(T)": 2.155, "ZBL": 1.161, "Kr–C": 0.372, "Molière": 0.361}, {"distance_Å": 2.8, "r²SCAN": 0.848, "LDA": 0.78, "PBE0": 1.098, "ωB97M-V": 1.345, "Hartree–Fock": 1.82, "MP2": 1.826, "CCSD(T)": 1.521, "ZBL": 0.718, "Kr–C": 0.186, "Molière": 0.172}, {"distance_Å": 3.0, "r²SCAN": 0.473, "LDA": 0.456, "PBE0": 0.709, "ωB97M-V": 0.981, "Hartree–Fock": 1.295, "MP2": 1.393, "CCSD(T)": 1.114, "ZBL": 0.449, "Kr–C": 0.094, "Molière": 0.083}, {"distance_Å": 3.25, "r²SCAN": 0.178, "LDA": 0.203, "PBE0": 0.392, "ωB97M-V": 0.649, "Hartree–Fock": 0.859, "MP2": 0.849, "CCSD(T)": 0.727, "ZBL": 0.253, "Kr–C": 0.04, "Molière": 0.033}, {"distance_Å": 3.5, "r²SCAN": 0.01, "LDA": -0.063, "PBE0": 0.202, "ωB97M-V": 0.274, "Hartree–Fock": 0.578, "MP2": 0.466, "CCSD(T)": 0.352, "ZBL": 0.144, "Kr–C": 0.017, "Molière": 0.013}, {"distance_Å": 3.75, "r²SCAN": -0.092, "LDA": -0.248, "PBE0": -0.038, "ωB97M-V": 0.043, "Hartree–Fock": 0.41, "MP2": 0.238, "CCSD(T)": 0.109, "ZBL": 0.082, "Kr–C": 0.007, "Molière": 0.005}], "closest_approach": {"about": "The turning point of a head-on collision with that energy in the centre-of-mass frame, by interpolating each method's energies.", "values": [{"energy_eV": 1, "distance_Å": {"r²SCAN": 2.738, "LDA": 2.7, "PBE0": 2.843, "ωB97M-V": 2.988, "Hartree–Fock": 3.156, "MP2": 3.174, "CCSD(T)": 3.069, "ZBL": 2.661, "Kr–C": 2.317, "Molière": 2.327}, "formulas'_errors_in_%_of_r²SCAN's_distance": {"ZBL": -2.8, "Kr–C": -15.4, "Molière": -15.0}, "of_the_methods_but_Hartree–Fock": {"spread_in_%_of_r²SCAN's_distance": 17.3, "against_ZBL": "all stop the atoms farther apart"}}, {"energy_eV": 3, "distance_Å": {"r²SCAN": 2.326, "LDA": 2.28, "PBE0": 2.357, "ωB97M-V": 2.392, "Hartree–Fock": 2.533, "MP2": 2.482, "CCSD(T)": 2.434, "ZBL": 2.223, "Kr–C": 2.007, "Molière": 2.037}, "formulas'_errors_in_%_of_r²SCAN's_distance": {"ZBL": -4.4, "Kr–C": -13.7, "Molière": -12.4}, "of_the_methods_but_Hartree–Fock": {"spread_in_%_of_r²SCAN's_distance": 8.7, "against_ZBL": "all stop the atoms farther apart"}}, {"energy_eV": 10, "distance_Å": {"r²SCAN": 1.914, "LDA": 1.881, "PBE0": 1.922, "ωB97M-V": 1.937, "Hartree–Fock": 2.015, "MP2": 1.948, "CCSD(T)": 1.952, "ZBL": 1.788, "Kr–C": 1.676, "Molière": 1.725}, "formulas'_errors_in_%_of_r²SCAN's_distance": {"ZBL": -6.6, "Kr–C": -12.5, "Molière": -9.9}, "of_the_methods_but_Hartree–Fock": {"spread_in_%_of_r²SCAN's_distance": 3.7, "against_ZBL": "all stop the atoms farther apart"}}, {"energy_eV": 30, "distance_Å": {"r²SCAN": 1.548, "LDA": 1.53, "PBE0": 1.551, "ωB97M-V": 1.559, "Hartree–Fock": 1.602, "MP2": 1.566, "CCSD(T)": 1.569, "ZBL": 1.44, "Kr–C": 1.384, "Molière": 1.448}, "formulas'_errors_in_%_of_r²SCAN's_distance": {"ZBL": -7.0, "Kr–C": -10.6, "Molière": -6.5}, "of_the_methods_but_Hartree–Fock": {"spread_in_%_of_r²SCAN's_distance": 2.5, "against_ZBL": "all stop the atoms farther apart"}}, {"energy_eV": 100, "distance_Å": {"r²SCAN": 1.178, "LDA": 1.17, "PBE0": 1.18, "ωB97M-V": 1.183, "Hartree–Fock": 1.201, "MP2": 1.187, "CCSD(T)": 1.188, "ZBL": 1.107, "Kr–C": 1.081, "Molière": 1.154}, "formulas'_errors_in_%_of_r²SCAN's_distance": {"ZBL": -6.0, "Kr–C": -8.2, "Molière": -2.0}, "of_the_methods_but_Hartree–Fock": {"spread_in_%_of_r²SCAN's_distance": 1.6, "against_ZBL": "all stop the atoms farther apart"}}, {"energy_eV": 300, "distance_Å": {"r²SCAN": 0.876, "LDA": 0.872, "PBE0": 0.877, "ωB97M-V": 0.878, "Hartree–Fock": 0.888, "MP2": 0.881, "CCSD(T)": 0.882, "ZBL": 0.844, "Kr–C": 0.828, "Molière": 0.899}, "formulas'_errors_in_%_of_r²SCAN's_distance": {"ZBL": -3.7, "Kr–C": -5.5, "Molière": 2.6}, "of_the_methods_but_Hartree–Fock": {"spread_in_%_of_r²SCAN's_distance": 1.1, "against_ZBL": "all stop the atoms farther apart"}}, {"energy_eV": 1000, "distance_Å": {"r²SCAN": 0.606, "LDA": 0.604, "PBE0": 0.606, "ωB97M-V": 0.606, "Hartree–Fock": 0.608, "MP2": 0.607, "CCSD(T)": 0.607, "ZBL": 0.598, "Kr–C": 0.589, "Molière": 0.64}, "formulas'_errors_in_%_of_r²SCAN's_distance": {"ZBL": -1.3, "Kr–C": -2.7, "Molière": 5.7}, "of_the_methods_but_Hartree–Fock": {"spread_in_%_of_r²SCAN's_distance": 0.5, "against_ZBL": "all stop the atoms farther apart"}}, {"energy_eV": 3000, "distance_Å": {"r²SCAN": 0.4155, "LDA": 0.4148, "PBE0": 0.4155, "ωB97M-V": 0.4156, "Hartree–Fock": 0.4164, "MP2": 0.4161, "CCSD(T)": 0.4162, "ZBL": 0.4145, "Kr–C": 0.4098, "Molière": 0.4326}, "formulas'_errors_in_%_of_r²SCAN's_distance": {"ZBL": -0.2, "Kr–C": -1.4, "Molière": 4.1}, "of_the_methods_but_Hartree–Fock": {"spread_in_%_of_r²SCAN's_distance": 0.3, "against_ZBL": "all stop the atoms farther apart"}}]}, "momentum_transfer_cross_section": {"about": "The classical scattering integral of 1 − cos θ over the impact area, at that energy in the centre-of-mass frame, by our own quadrature. A calculated curve counts only where it's positive, so the pair's attraction is left out. The nuclear stopping is the energy that the moving atom loses to one at rest, integrated over the impact area, and so is that area times half its loss in a head-on collision. It's for the elements' mean masses, and leaves out electronic stopping.", "values": [{"energy_eV": 100, "area_Å²": {"r²SCAN": 5.19, "LDA": 5.1, "PBE0": 5.2, "ωB97M-V": 5.23, "Hartree–Fock": 5.43, "MP2": 5.26, "CCSD(T)": 5.28, "ZBL": 4.52, "Kr–C": 4.28, "Molière": 4.81}, "formulas'_errors_in_%_of_r²SCAN's_area": {"ZBL": -12.9, "Kr–C": -17.5, "Molière": -7.3}, "nuclear_stopping": {"K on Ba": {"energy_in_the_laboratory_eV": 128, "eV_Å²": {"r²SCAN": 230.0, "ZBL": 200.0}}, "Ba on K": {"energy_in_the_laboratory_eV": 451, "eV_Å²": {"r²SCAN": 807.0, "ZBL": 703.0}}}}, {"energy_eV": 300, "area_Å²": {"r²SCAN": 3.0, "LDA": 2.96, "PBE0": 3.0, "ωB97M-V": 3.01, "Hartree–Fock": 3.08, "MP2": 3.03, "CCSD(T)": 3.04, "ZBL": 2.7, "Kr–C": 2.6, "Molière": 3.02}, "formulas'_errors_in_%_of_r²SCAN's_area": {"ZBL": -10.0, "Kr–C": -13.4, "Molière": 0.9}, "nuclear_stopping": {"K on Ba": {"energy_in_the_laboratory_eV": 385, "eV_Å²": {"r²SCAN": 398.0, "ZBL": 358.0}}, "Ba on K": {"energy_in_the_laboratory_eV": 1354, "eV_Å²": {"r²SCAN": 1400.0, "ZBL": 1260.0}}}}, {"energy_eV": 1000, "area_Å²": {"r²SCAN": 1.46, "LDA": 1.45, "PBE0": 1.47, "ωB97M-V": 1.47, "Hartree–Fock": 1.48, "MP2": 1.47, "CCSD(T)": 1.48, "ZBL": 1.41, "Kr–C": 1.37, "Molière": 1.62}, "formulas'_errors_in_%_of_r²SCAN's_area": {"ZBL": -3.8, "Kr–C": -6.7, "Molière": 10.7}, "nuclear_stopping": {"K on Ba": {"energy_in_the_laboratory_eV": 1285, "eV_Å²": {"r²SCAN": 649.0, "ZBL": 624.0}}, "Ba on K": {"energy_in_the_laboratory_eV": 4512, "eV_Å²": {"r²SCAN": 2280.0, "ZBL": 2190.0}}}}, {"energy_eV": 3000, "area_Å²": {"r²SCAN": 0.722, "LDA": 0.719, "PBE0": 0.722, "ωB97M-V": 0.723, "Hartree–Fock": 0.726, "MP2": 0.725, "CCSD(T)": 0.725, "ZBL": 0.709, "Kr–C": 0.692, "Molière": 0.798}, "formulas'_errors_in_%_of_r²SCAN's_area": {"ZBL": -1.8, "Kr–C": -4.2, "Molière": 10.5}, "nuclear_stopping": {"K on Ba": {"energy_in_the_laboratory_eV": 3854, "eV_Å²": {"r²SCAN": 960.0, "ZBL": 943.0}}, "Ba on K": {"energy_in_the_laboratory_eV": 13537, "eV_Å²": {"r²SCAN": 3370.0, "ZBL": 3310.0}}}}]}, "electronic_states": {"about": "In r²SCAN. The screening is the energy as a share of the bare nuclei's repulsion. The spin is the excess of electrons with one spin over those with the other, or 2S. Where S² is well over S(S + 1), the determinant mixes several spin states, and its spin needn't be the true ground state's. Other methods' spins are given where their lowest configuration's differs. A dipole is positive if the second atom's end is. The next configuration's energy is over the lowest's, and is given only where one that was run lies within 1 eV. It has to differ in its numbers of σ, π, δ or φ electrons, or of doubly filled orbitals.", "values": [{"distance_Å": 0.25, "screening": 0.176, "electrons": "28 σ, 31 π, 12 δ, 4 φ", "S²": 0.78, "highest_filled_level_eV": -5.16, "dipole_D": 1.21, "next_configuration_eV": 0.08, "starts_tried": 16}, {"distance_Å": 0.3, "screening": 0.137, "electrons": "29 σ, 32 π, 12 δ, 2 φ", "S²": 1.76, "highest_filled_level_eV": -4.83, "dipole_D": 0.7, "spin_in_other_methods": {"LDA": 3, "PBE0": 3, "ωB97M-V": 3, "Hartree–Fock": 3}, "starts_tried": 28}, {"distance_Å": 0.35, "screening": 0.108, "electrons": "29 σ, 32 π, 12 δ, 2 φ", "S²": 1.76, "highest_filled_level_eV": -4.01, "dipole_D": 1.09, "starts_tried": 24}, {"distance_Å": 0.4, "screening": 0.0866, "electrons": "30 σ, 32 π, 12 δ, 1 φ", "S²": 0.76, "highest_filled_level_eV": -3.98, "dipole_D": -3.35, "starts_tried": 16}, {"distance_Å": 0.45, "screening": 0.0711, "electrons": "31 σ, 32 π, 12 δ", "S²": 0.76, "highest_filled_level_eV": -3.85, "dipole_D": -1.45, "next_configuration_eV": 0.52, "starts_tried": 10}, {"distance_Å": 0.5, "screening": 0.059, "electrons": "31 σ, 32 π, 12 δ", "S²": 0.76, "highest_filled_level_eV": -3.36, "dipole_D": -1.16, "next_configuration_eV": 0.98, "starts_tried": 9}, {"distance_Å": 0.6, "screening": 0.0403, "electrons": "31 σ, 32 π, 12 δ", "S²": 0.75, "highest_filled_level_eV": -2.82, "dipole_D": -1.26, "starts_tried": 9}, {"distance_Å": 0.7, "screening": 0.0285, "electrons": "30 σ, 33 π, 12 δ", "S²": 0.75, "highest_filled_level_eV": -3.09, "dipole_D": -1.39, "starts_tried": 13}, {"distance_Å": 0.8, "screening": 0.0211, "electrons": "30 σ, 33 π, 12 δ", "S²": 0.76, "highest_filled_level_eV": -3.08, "dipole_D": -0.02, "starts_tried": 14}, {"distance_Å": 0.9, "screening": 0.0161, "electrons": "30 σ, 33 π, 12 δ", "S²": 0.76, "highest_filled_level_eV": -2.91, "dipole_D": 0.86, "next_configuration_eV": 0.29, "starts_tried": 14}, {"screening": 0.0124, "electrons": "30 σ, 34 π, 11 δ", "spin": 3, "S²": 3.76, "highest_filled_level_eV": -3.08, "dipole_D": 2.47, "spin_in_other_methods": {"Hartree–Fock": 5}, "next_configuration_eV": 0.46, "starts_tried": 25}, {"distance_Å": 1.1, "screening": 0.00948, "electrons": "31 σ, 34 π, 10 δ", "spin": 5, "S²": 8.76, "highest_filled_level_eV": -3.47, "dipole_D": 3.25, "next_configuration_eV": 0.82, "starts_tried": 19}, {"distance_Å": 1.2, "screening": 0.00725, "electrons": "32 σ, 33 π, 10 δ", "spin": 3, "S²": 3.79, "highest_filled_level_eV": -2.99, "dipole_D": 1.7, "spin_in_other_methods": {"Hartree–Fock": 5}, "next_configuration_eV": 0.17, "starts_tried": 26}, {"distance_Å": 1.3, "screening": 0.00562, "electrons": "33 σ, 32 π, 10 δ", "spin": 3, "S²": 3.76, "highest_filled_level_eV": -2.74, "dipole_D": -0.84, "next_configuration_eV": 0.05, "starts_tried": 28}, {"distance_Å": 1.4, "screening": 0.00439, "electrons": "33 σ, 33 π, 9 δ", "spin": 3, "S²": 3.76, "highest_filled_level_eV": -2.55, "dipole_D": 0.07, "next_configuration_eV": 0.08, "starts_tried": 24}, {"distance_Å": 1.5, "screening": 0.00341, "electrons": "34 σ, 32 π, 9 δ", "S²": 0.76, "highest_filled_level_eV": -2.51, "dipole_D": -0.39, "next_configuration_eV": 0.32, "starts_tried": 21}, {"distance_Å": 1.6, "screening": 0.00267, "electrons": "34 σ, 32 π, 9 δ", "S²": 0.76, "highest_filled_level_eV": -2.21, "dipole_D": 0.28, "next_configuration_eV": 0.26, "starts_tried": 18}, {"distance_Å": 1.8, "screening": 0.00165, "electrons": "34 σ, 32 π, 9 δ", "S²": 0.76, "highest_filled_level_eV": -1.99, "dipole_D": 0.7, "next_configuration_eV": 0.09, "starts_tried": 18}, {"distance_Å": 2.0, "screening": 0.00101, "electrons": "34 σ, 33 π, 8 δ", "S²": 0.92, "highest_filled_level_eV": -2.05, "dipole_D": -1.22, "next_configuration_eV": 0.14, "starts_tried": 18}, {"distance_Å": 2.2, "screening": 0.000618, "electrons": "34 σ, 33 π, 8 δ", "S²": 0.97, "highest_filled_level_eV": -2.23, "dipole_D": -0.9, "next_configuration_eV": 0.38, "starts_tried": 14}, {"distance_Å": 2.4, "screening": 0.000383, "electrons": "34 σ, 33 π, 8 δ", "S²": 0.99, "highest_filled_level_eV": -2.41, "dipole_D": -0.95, "next_configuration_eV": 0.29, "starts_tried": 18}, {"distance_Å": 2.6, "screening": 0.000244, "electrons": "34 σ, 33 π, 8 δ", "S²": 1.01, "highest_filled_level_eV": -2.51, "dipole_D": -1.21, "next_configuration_eV": 0.19, "starts_tried": 18}, {"distance_Å": 2.8, "screening": 0.000155, "electrons": "34 σ, 33 π, 8 δ", "S²": 1.02, "highest_filled_level_eV": -2.51, "dipole_D": -1.54, "next_configuration_eV": 0.18, "starts_tried": 18}, {"distance_Å": 3.0, "screening": 9.27e-05, "electrons": "34 σ, 33 π, 8 δ", "S²": 1.02, "highest_filled_level_eV": -2.43, "dipole_D": -1.87, "next_configuration_eV": 0.23, "starts_tried": 18}, {"distance_Å": 3.25, "screening": 3.77e-05, "electrons": "34 σ, 33 π, 8 δ", "S²": 1.02, "highest_filled_level_eV": -2.27, "dipole_D": -2.27, "next_configuration_eV": 0.31, "starts_tried": 18}, {"distance_Å": 3.5, "screening": 2.22e-06, "electrons": "34 σ, 33 π, 8 δ", "S²": 1.03, "highest_filled_level_eV": -2.12, "dipole_D": -2.62, "next_configuration_eV": 0.13, "starts_tried": 18}, {"distance_Å": 3.75, "screening": -2.26e-05, "electrons": "35 σ, 32 π, 8 δ", "S²": 0.81, "highest_filled_level_eV": -2.36, "dipole_D": -1.07, "next_configuration_eV": 0.03, "starts_tried": 18}]}, "convergence_with_the_basis": [{"distance_Å": 0.4, "r²SCAN_eV": {"double_zeta": 3364.2, "triple_zeta": 3318.0, "quadruple_zeta": 3307.2}, "triple_over_quadruple_in_%": 0.3}, {"distance_Å": 0.9, "r²SCAN_eV": {"double_zeta": 285.1, "triple_zeta": 274.5, "quadruple_zeta": 273.3}, "triple_over_quadruple_in_%": 0.4}, {"distance_Å": 1.6, "r²SCAN_eV": {"double_zeta": 26.19, "triple_zeta": 25.53, "quadruple_zeta": 25.35}, "triple_over_quadruple_in_%": 0.7}, {"distance_Å": 2.4, "r²SCAN_eV": {"double_zeta": 2.601, "triple_zeta": 2.446, "quadruple_zeta": 2.412}, "triple_over_quadruple_in_%": 1.4}], "against_VASP": {"about": "How close VASP's PAW files can come. These are other runs than those above: r²SCAN without spin and with Fermi smearing of 0.3 eV, for the pair and its atoms, so that both codes treat spin and occupations alike. The values are free energies. VASP had its PBE-made files, a cubic box of 11 Å and the stated cutoff. Its error is against PySCF with all electrons, and includes those of its frozen cores, its overlapping spheres, its cutoff and its box, and that of PySCF's basis. The box's reached 3.5% in tests with Cs, at 3 eV. VASP's error is given as a percentage only where the all-electron repulsion is over 3 eV. A null is a run that didn't converge or finish, as VASP's may not where its spheres overlap far.", "values": [{"distance_Å": 0.9, "all_electrons_eV": 274.6, "VASP_eV": {"K_pv and Ba_sv at 400 eV": 247.3, "K_sv and Ba_sv at 400 eV": 41.23, "K_sv_GW and Ba_sv_GW at 900 eV": 286.3}, "error_in_%": {"K_pv and Ba_sv at 400 eV": -9.9, "K_sv and Ba_sv at 400 eV": -85.0, "K_sv_GW and Ba_sv_GW at 900 eV": 4.3}}, {"distance_Å": 1.0, "all_electrons_eV": 191.0, "VASP_eV": {"K_pv and Ba_sv at 400 eV": 178.4, "K_sv and Ba_sv at 400 eV": 129.1, "K_sv_GW and Ba_sv_GW at 900 eV": 197.5}, "error_in_%": {"K_pv and Ba_sv at 400 eV": -6.6, "K_sv and Ba_sv at 400 eV": -32.4, "K_sv_GW and Ba_sv_GW at 900 eV": 3.4}}, {"distance_Å": 1.1, "all_electrons_eV": 133.2, "VASP_eV": {"K_pv and Ba_sv at 400 eV": 132.0, "K_sv and Ba_sv at 400 eV": 104.4, "K_sv_GW and Ba_sv_GW at 900 eV": 136.6}, "error_in_%": {"K_pv and Ba_sv at 400 eV": -0.9, "K_sv and Ba_sv at 400 eV": -21.6, "K_sv_GW and Ba_sv_GW at 900 eV": 2.5}}, {"distance_Å": 1.2, "all_electrons_eV": 92.82, "VASP_eV": {"K_pv and Ba_sv at 400 eV": 100.7, "K_sv and Ba_sv at 400 eV": 91.82, "K_sv_GW and Ba_sv_GW at 900 eV": 95.74}, "error_in_%": {"K_pv and Ba_sv at 400 eV": 8.5, "K_sv and Ba_sv at 400 eV": -1.1, "K_sv_GW and Ba_sv_GW at 900 eV": 3.1}}, {"distance_Å": 1.3, "all_electrons_eV": 66.33, "VASP_eV": {"K_pv and Ba_sv at 400 eV": 77.52, "K_sv and Ba_sv at 400 eV": 76.51, "K_sv_GW and Ba_sv_GW at 900 eV": 68.13}, "error_in_%": {"K_pv and Ba_sv at 400 eV": 16.9, "K_sv and Ba_sv at 400 eV": 15.4, "K_sv_GW and Ba_sv_GW at 900 eV": 2.7}}, {"distance_Å": 1.4, "all_electrons_eV": 47.98, "VASP_eV": {"K_pv and Ba_sv at 400 eV": 58.96, "K_sv and Ba_sv at 400 eV": 57.73, "K_sv_GW and Ba_sv_GW at 900 eV": 48.84}, "error_in_%": {"K_pv and Ba_sv at 400 eV": 22.9, "K_sv and Ba_sv at 400 eV": 20.3, "K_sv_GW and Ba_sv_GW at 900 eV": 1.8}}, {"distance_Å": 1.5, "all_electrons_eV": 34.8, "VASP_eV": {"K_pv and Ba_sv at 400 eV": 44.34, "K_sv and Ba_sv at 400 eV": 42.16, "K_sv_GW and Ba_sv_GW at 900 eV": 35.24}, "error_in_%": {"K_pv and Ba_sv at 400 eV": 27.4, "K_sv and Ba_sv at 400 eV": 21.2, "K_sv_GW and Ba_sv_GW at 900 eV": 1.3}}, {"distance_Å": 1.6, "all_electrons_eV": 25.45, "VASP_eV": {"K_pv and Ba_sv at 400 eV": 33.02, "K_sv and Ba_sv at 400 eV": 30.49, "K_sv_GW and Ba_sv_GW at 900 eV": 25.67}, "error_in_%": {"K_pv and Ba_sv at 400 eV": 29.8, "K_sv and Ba_sv at 400 eV": 19.8, "K_sv_GW and Ba_sv_GW at 900 eV": 0.9}}, {"distance_Å": 1.8, "all_electrons_eV": 13.85, "VASP_eV": {"K_pv and Ba_sv at 400 eV": 17.93, "K_sv and Ba_sv at 400 eV": 15.95, "K_sv_GW and Ba_sv_GW at 900 eV": 13.91}, "error_in_%": {"K_pv and Ba_sv at 400 eV": 29.4, "K_sv and Ba_sv at 400 eV": 15.1, "K_sv_GW and Ba_sv_GW at 900 eV": 0.4}}, {"distance_Å": 2.0, "all_electrons_eV": 7.635, "VASP_eV": {"K_pv and Ba_sv at 400 eV": 9.657, "K_sv and Ba_sv at 400 eV": 8.51, "K_sv_GW and Ba_sv_GW at 900 eV": 7.661}, "error_in_%": {"K_pv and Ba_sv at 400 eV": 26.5, "K_sv and Ba_sv at 400 eV": 11.5, "K_sv_GW and Ba_sv_GW at 900 eV": 0.3}}, {"distance_Å": 2.2, "all_electrons_eV": 4.269, "VASP_eV": {"K_pv and Ba_sv at 400 eV": 5.246, "K_sv and Ba_sv at 400 eV": 4.656, "K_sv_GW and Ba_sv_GW at 900 eV": 4.299}, "error_in_%": {"K_pv and Ba_sv at 400 eV": 22.9, "K_sv and Ba_sv at 400 eV": 9.1, "K_sv_GW and Ba_sv_GW at 900 eV": 0.7}}]}, "run_times": ["a free atom's levels in PySCF, in r²SCAN and then Hartree–Fock, to choose its frozen core, 2 runs (1 atoms): 3 to 6 s each on 16 vCPUs (AMD EPYC).", "all-electron runs of a free atom in PySCF: a search of its configurations in r²SCAN, and then LDA, PBE0, ωB97M-V, Hartree–Fock, MP2 and CCSD(T), 2 runs (1 atoms): 12 to 74 s each on 16 vCPUs (AMD EPYC, Intel Xeon).", "all-electron runs of the pair at each distance in PySCF: a search of its configurations in r²SCAN, and then LDA, PBE0, ωB97M-V, Hartree–Fock, MP2 and CCSD(T) (2 atoms): 5,941 s on 32 vCPUs (Intel Xeon).", "a search of the pair's configurations, in all-electron Hartree–Fock in PySCF (2 atoms): 4,973 s on 16 vCPUs (AMD EPYC).", "all-electron r²SCAN single points without spin in PySCF, of the pair and its atoms (2 atoms): 114 s on 16 vCPUs (AMD EPYC)."]}